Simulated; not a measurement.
{"formula": "HgS", "space_group": "Pmn2_1", "property": "spin–orbit splittings at the band edges", "method": {"name": "r²SCAN with spin–orbit coupling", "program": "dft", "known_error": "In our tests on 11 semiconductors with no atom heavier than tellurium, r²SCAN's split-off energies were typically 5% under the measured ones (in Carrier and Wei, arXiv:cond-mat/0403409), while its gaps are usually too narrow, and its spin splittings have had only one test against measurement (Sakano et al., arXiv:1205.3005)."}, "notes": ["The bands, and so the gap, were made self-consistent with spin–orbit coupling, with no atom moved.", "Coordinates of k are in the reciprocal axes of the conventional cell.", "The remaining notes are on the crystal's structure and ground state.", "Without spin–orbit coupling, a narrow gap in r²SCAN+rVV10 of a compound of Sb, Te, Hg or Tl can be too wide as well as too narrow."], "caution": "The crystal's structure or ground state is in some doubt; see the notes after the results.", "structure": {"cell": {"a": 11.382, "b": 3.986, "c": 6.278}, "sites": [["Hg", "2a", 0, -0.0986, 0], ["Hg", "4b", 0.1738, 0.2445, 0.4045], ["S", "2a", 0, 0.6007, 0.3512], ["S", "4b", 0.1759, 0.1744, -0.163]], "relaxed_in": "r²SCAN+rVV10", "starting_structure": "a calculated one from the Alexandria database"}, "values": {"r²SCAN_gap_without_the_coupling_eV": 0.84, "r²SCAN_gap_with_the_coupling_eV": 0.83, "valence_top_at": "near k = (0, 0.5, 0.42)", "conduction_bottom_at": "Γ", "valence_spin_splitting_meV": 0, "conduction_spin_splitting_meV": 0, "conduction_spin_splitting_coefficient_α_eV_Å": 0.11}, "measured": ["Measured on HgS (hexagonal, P3121): band gap 2.0 eV (300 K).", "Measured on HgS (cinnabar (alpha), P3121): band gap 2.1 eV (direct).", "Measured on HgS (red, P3121): band gap 2.07 eV."], "ground_state": {"method": "r²SCAN+rVV10", "program": "dft", "energy_above_hull_meV_per_atom": 82, "magnetic_order": "none"}, "notes_on_the_results": {"notes": ["Without the coupling, neither edge is a threefold level that lies clear of the other bands, so no split-off energy is given.", "Spins at the valence edge: the band's two branches lie within 1 meV of each other. The edge lies 0.083 Å⁻¹ from the zone-boundary point k = (0, 0.5, 0.5), where time reversal makes them meet, and 58 meV higher than the band there. That is more than the splitting, so the edge has been moved by something else, and no linear coefficient describes it.", "Spins at the conduction edge: the band's two branches lie within 1 meV of each other. Near Γ they part by 2αk, with a linear coefficient α of 0.11 eV Å along [0 1 0] and next to nothing across it. The spins keep mostly to one axis, along [1 0 0]. Their component along it makes up 94% of their squared length, with each direction of k weighted by its splitting squared. Rashba's pattern makes up 75% of the spins' squared length, with the same weights.", "The remaining notes are on the crystal's structure and ground state.", "The crystal's relaxation moved far from the starting structure.", "The crystal's strongest bonds, judged by their lengths, formed chains before its relaxation, and now form a three-dimensional network.", "The crystal lies 82 meV per atom above another structure of this formula, a measured one (COD 9012082) in space group P3_221."]}, "run_times": {"this_property": ["r²SCAN single point, 2 runs (12 atoms): 13 s (30 k-points) and 30 s (140 k-points) on 4 vCPUs (AMD EPYC).", "r²SCAN single point with band energies (12 atoms, 80 k-points, bands at 105 k-points): 17 s on 16 vCPUs (AMD EPYC).", "r²SCAN single point with band energies, 2 runs (12 atoms, 80 k-points): 26 s (bands at 10 k-points) and 28 s (bands at 14 k-points) on 4 vCPUs (AMD EPYC).", "r²SCAN+SOC single point with band energies (12 atoms, 60 k-points, with a search for the band edges over many further k-points): 52 s on 16 vCPUs (AMD EPYC).", "Together these used 25 vCPU-minutes."]}}